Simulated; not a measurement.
{"formula": "Ac4N2Se2S", "space_group": "C2/m", "property": "electric field gradients and quadrupole couplings", "method": {"name": "r²SCAN+rVV10", "program": "dft", "known_error": "In our tests on 74 crystals, 83 quadrupole couplings of various elements lay typically 10% from the measured ones, and within 25% four times in five, though small ones can be far off."}, "notes": ["The gradients are for atoms at rest. Vzz is the tensor's principal value of largest size. A coupling is the size of eQVzz/h, for the isotope's tabulated quadrupole moment Q (Stone, IAEA, INDC(NDS)-0833, 2021). A site's number counts its element's sites in the structure's order.", "We haven't compared a gradient at Ac1 and Ac2 with measurement, so the known error doesn't cover it.", "The values leave out spin–orbit coupling.", "The remaining notes are on the crystal's structure and ground state.", "The gap in r²SCAN+rVV10 is typically 20 to 30% too narrow, by our tests."], "values": {"sites": {"Ac1": {"Vzz_1e21_V_per_m2": 15.9, "asymmetry": 0.75}, "Ac2": {"Vzz_1e21_V_per_m2": 15.0, "asymmetry": 0.62}, "N": {"Vzz_1e21_V_per_m2": -1.56, "asymmetry": 0.7, "Vzz_axis": "towards a neighbouring Ac", "isotope": "14N", "quadrupole_coupling_size_MHz": 0.772, "highest_NQR_line_MHz": 0.714}, "Se": {"Vzz_1e21_V_per_m2": -1.66, "asymmetry": 0.57}, "S": {"Vzz_1e21_V_per_m2": -1.33, "asymmetry": 0.55, "isotope": "33S", "quadrupole_coupling_size_MHz": 2.23, "highest_NQR_line_MHz": 1.17}}}, "structure": {"cell": {"a": 16.003, "b": 4.195, "c": 7.639, "beta": 109.54}, "sites": [["Ac", "4i", 0.2135, 0, 0.1744], ["Ac", "4i", 0.4657, 0, 0.2453], ["N", "4i", 0.3282, 0, 0.0167], ["Se", "4i", 0.1259, 0, 0.5371], ["S", "2a", 0, 0, 0]], "relaxed_in": "r²SCAN+rVV10", "starting_structure": "a calculated one from the Alexandria database"}, "ground_state": {"method": "r²SCAN+rVV10", "program": "dft", "energy_above_hull_meV_per_atom": 17, "magnetic_order": "none"}, "notes_on_the_results": {"notes": ["By Löwdin's projections, N's p orbital along the axis of Vzz holds 1.36 electrons, and the two across it 1.32 each on average. These counts move charge from anions to cations, so they compare only between sites with like neighbours, and to about 0.03 electron. In our tests an imbalance of under 0.2 electron followed the gradient poorly."]}, "run_times": {"this_property": ["r²SCAN+rVV10 single point with electric field gradients (9 atoms, 160 k-points): 55 s on 4 vCPUs (Intel Xeon).", "r²SCAN+rVV10 single point (9 atoms, 160 k-points): 76 s on 4 vCPUs (Intel Xeon).", "Together these used 8.7 vCPU-minutes."]}}